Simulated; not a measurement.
{"formula": "NaVSi2O6", "space_group": "C2/c", "property": "relaxed structure and ground state", "method": {"name": "vdW-DF2", "program": "VASP 6.6.1", "in_general": "The crystal is relaxed with density functional theory in VASP, a plane-wave PAW code, using vdW-DF2, a nonlocal van der Waals functional, with spin. DFT starts from a learned potential's guess (PET-MAD or PET-OMat) where that lies near the starting structure, and from the starting structure too where the guess goes far. A few collinear magnetic orders are tried wherever a moment survives, and the relaxation keeps the starting symmetry unless such an order lowers it. All this is at 0 K, for perfectly ordered crystals, without zero-point energy, spin–orbit coupling or a Hubbard U. VASP gives the energies, forces and stresses, and our own optimiser moves the atoms and the cell, with the stress corrected for the finite cutoff.", "caveats": ["This functional's exchange is a GGA's, which makes a magnetic insulator's gap far too narrow, or closes it. In our test rev-vdW-DF2 gave NiCl₂ 1.0 eV, where HSE06 gave 4.2."]}, "notes": ["This functional's exchange is a GGA's, which makes a magnetic insulator's gap far too narrow, or closes it. In our test rev-vdW-DF2 gave NiCl₂ 1.0 eV, where HSE06 gave 4.2."], "values": {"volume_Å3_per_atom": 11.3, "density_g_per_cm3": 3.32, "formation_energy_eV_per_atom": -2.76, "band_gap_eV": 0.5, "least_direct_gap_eV": 0.5, "magnetic_order": "antiferromagnetic", "net_spin_moment_μB_per_formula_unit": 0.0, "largest_atomic_spin_moment_μB": 1.48}, "structure": {"cell": {"a": 9.864, "b": 8.86, "c": 5.404, "beta": 106.81}, "sites": [["Na", "4e", 0, 0.2013, 0.25], ["V", "4e", 0, 0.5942, 0.25], ["Si", "8f", 0.2076, 0.0905, 0.7555], ["O", "8f", 0.1178, 0.4187, 0.1496], ["O", "8f", 0.1359, 0.2559, 0.6906], ["O", "8f", 0.1475, 0.0073, 0.9798]], "relaxed_in": "vdW-DF2", "starting_structure": "a measured one from the Crystallography Open Database", "before_relaxation": {"space_group": "C2/c", "cell": {"a": 9.634, "b": 8.741, "c": 5.296, "beta": 106.9}, "sites": [["Na", "4e", 0, 0.1986, 0.25], ["V", "4e", 0, 0.5949, 0.25], ["Si", "8f", 0.2082, 0.0906, 0.7608], ["O", "8f", 0.1153, 0.4205, 0.144], ["O", "8f", 0.139, 0.2569, 0.6946], ["O", "8f", 0.1476, 0.0092, 0.9868]]}}, "measured": ["Measured at 296 K: a = 9.634 Å, b = 8.741 Å, c = 5.296 Å and β = 106.90° (Ohashi et al., Acta Crystallographica C, 1994; COD 2010143). The relaxed volume is 6.0% larger. In the measured cell, the relaxed fractional coordinates put every atom within 0.04 Å of its measured place."], "notes_on_the_results": {"notes": ["Relaxed NaVSi₂O₆: space group C2/c, 20 atoms in the primitive cell, 11.30 Å³ per atom, 3.32 g/cm³", "Neighbours: Na has 8 O (6 at 2.39 to 2.46 and 2 at 2.90 Å). V has 6 O (2 at 1.98, 2 at 2.10 and 2 at 2.14 Å) [VO₆ octahedron, angles 83 to 96°]. Si has 4 O at 1.62 to 1.68 Å [SiO₄ tetrahedron, angles 105 to 118°]. O1 has 1 Si at 1.65 Å, 2 V at 2.10 and 2.14 Å and 1 Na at 2.39 Å. O2 has 1 Si at 1.62 Å, 1 V at 1.98 Å (Si–O–V 148°) and 1 Na at 2.42 Å. O3 has 2 Si at 1.67 and 1.68 Å (140° apart) and 2 Na at 2.46 and 2.90 Å. The shortest Na–Si distance is 3.06 Å, Si–Si 3.14 Å, V–V 3.18 Å, Na–V 3.25 Å and V–Si 3.32 Å.", "Formation energy: −2.760 eV per atom, from bcc Na (space group Im-3m), bcc V (space group Im-3m), Si (space group Fd-3m) and O₂ molecules.", "Magnetism: antiferromagnetic, with no net moment. Spins are opposed in all of the V–V pairs at 3.18 Å. The spins form alternating (001) layers, 2.6 Å apart. The moments within atomic spheres, whose radii are about 0.4 of each atom's shortest bond and so grow with it, are V ±1.48 μB.", "This is the lowest state found from 11 collinear starts. On the structure relaxed from parallel spins, rougher runs with fewer k-points give the states these energies in meV per V, by the share of V–V pairs that are opposed: this order (all at 3.21 Å and all at 5.58 Å), −9.7; all at 3.21 Å and half at 5.58 Å, −9.2; all at 3.21 Å and none at 5.58 Å, −7.3; half at 3.21 Å and half at 5.58 Å, −5.4; parallel, 0. With each relaxed and with the full k-points, this state lies 15.0 meV per V below parallel spins. The list leaves out further states, from −3.1 up.", "Band gap (vdW-DF2): 0.50 eV, direct, at the zone-boundary point k = (1, 0, 0). The valence bands are as high at a point near k = (0.1, 0.67, 0), to within 0.01 eV. Here k is in the reciprocal axes of the conventional cell."]}, "run_times": {"this_calculation": ["VASP, vdW-DF2 single point, 19 runs: from 37 s (20 atoms, 36 k-points, light settings) to 12 min (40 atoms, 24 k-points, spin-polarised, light settings) on 32 vCPUs, summing to 81 min.", "The learned potential PET-OMat, finite-difference Hessian to precondition DFT's relaxation, 2 runs (20 atoms): 10 to 14 s each on 4 vCPUs (AMD EPYC).", "VASP, vdW-DF2 relaxation, 2 runs (20 atoms, 45 k-points, spin-polarised): 5.9 min (4 steps) and 11 min (5 steps) on 32 vCPUs.", "VASP, vdW-DF2 single point with band energies (20 atoms, 90 k-points, bands at 213 k-points, spin-polarised): 12 min on 32 vCPUs (AMD EPYC).", "Together these used 59 vCPU-hours."]}}